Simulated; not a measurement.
{"formula": "ScMnPdPt", "space_group": "F-43m", "property": "relaxed structure and formation energy", "method": {"name": "r²SCAN", "program": "our DFT code", "known_error": "On magnetic metals in our tests, it missed measured formation enthalpies by 0.08 eV per atom and volumes by 2% on average. Its competing phases and elements may have used any of our builds. Put on one zero, their energies agreed within 0.13 meV per atom in nine of ten, but about one magnetic run in fifty ended in another state."}, "notes": ["A learned potential took the relaxation's first steps, and DFT finished it. No distortion of lower symmetry was looked for, except any that an order of spins or orbitals brings, so the crystal may be unstable against one.", "The values with spin–orbit coupling rest on a further run, with no atom moved and the spins started along c. All the others leave it out. In our tests on six compounds, our DFT code and VASP differed by 0.01 eV per atom on average in the coupling's effect on the formation energy.", "The hull is built from a list of measured and predicted phases of these elements, in the same method. Most of those were relaxed by a learned potential and then loosely by DFT, which in a few left the potential's cell as it was.", "In our tests the cohesive energies of 22 transition metals missed by 0.4 eV per atom on average, and a compound carries its elements' errors in proportion.", "The states at the Fermi level are averaged over about 0.1 eV.", "Our list of phases has no other structure of this formula, so none was compared.", "r²SCAN can give a metal moments that are too large, or that the real one lacks, and can choose the wrong order."], "structure": {"cell": {"a": 6.397}, "sites": [["Sc", "4a", 0, 0, 0], ["Mn", "4b", 0.5, 0.5, 0.5], ["Pd", "4c", 0.25, 0.25, 0.25], ["Pt", "4d", 0.75, 0.75, 0.75]], "relaxed_in": "r²SCAN", "before_relaxation": {"source": "a calculated one from the Alexandria database", "space_group": "F-43m", "cell": {"a": 6.42}, "sites": [["Sc", "4a", 0, 0, 0], ["Mn", "4b", 0.5, 0.5, 0.5], ["Pd", "4c", 0.25, 0.25, 0.25], ["Pt", "4d", 0.75, 0.75, 0.75]]}}, "values": {"formation_energy_eV_per_atom": -0.887, "energy_above_hull_meV_per_atom": 45, "cohesive_energy_eV_per_atom": 5.15, "band_gap_eV": 0.0, "states_at_fermi_level_per_eV_per_atom": 0.51, "unenhanced_sommerfeld_coefficient_mJ_per_K2_per_mol_of_atoms": 1.2, "density_g_per_cm3": 10.19, "volume_Å3_per_atom": 16.36, "magnetic_order": "ferromagnetic", "kind_of_order_is_decided_in_this_method": true, "net_moment_μB_per_formula_unit": 4.61, "formation_energy_with_spin_orbit_eV_per_atom": -0.874, "band_gap_with_spin_orbit_eV": 0.0, "states_at_fermi_level_with_spin_orbit_per_eV_per_atom": 0.48, "dimensions_of_bonding": 3, "is_polar": false, "nearest_neighbours_Å": {"Mn–Pd": 2.77, "Mn–Pt": 2.77, "Sc–Pd": 2.77}, "neighbours": {"Sc": "4 Pd at 2.77 Å, 4 Pt at 2.77 Å and 6 Mn at 3.20 Å", "Mn": "4 Pd at 2.77 Å, 4 Pt at 2.77 Å and 6 Sc at 3.20 Å", "Pd": "4 Mn at 2.77 Å, 4 Sc at 2.77 Å and 6 Pt at 3.20 Å", "Pt": "4 Mn at 2.77 Å, 4 Sc at 2.77 Å and 6 Pd at 3.20 Å"}, "lowest_mixture_of_other_formulas": [{"formula": "MnPd", "space_group": "P4/mmm", "share_of_atoms": 0.5, "formation_energy_eV_per_atom": -0.544, "structure_is_from": "the Materials Project"}, {"formula": "ScPt", "space_group": "Cmcm", "share_of_atoms": 0.5, "formation_energy_eV_per_atom": -1.32, "structure_is_from": "OQMD"}], "energy_above_that_mixture_meV_per_atom": 45}, "notes_on_the_results": {"notes": ["The formation energy is relative to hcp Sc (ferromagnetic in r²SCAN, unlike the real metal; the moments lower that metal by about 40 meV per Sc atom), antiferromagnetic δ-Mn (lower in r²SCAN than its usual form), fcc Pd (ferromagnetic in r²SCAN, unlike the real metal; the moments lower that metal by about 10 meV per Pd atom) and fcc Pt.", "The ScPt in the mixture lies 15 meV per atom below a measured form, which is in space group Pm-3m (COD 1523662)."]}, "run_times": {"relaxation_and_ground_state": ["The learned potential PET-OMat, first guess at the structure, which DFT may not use (4 atoms): 7 s on 4 vCPUs (Intel Xeon).", "Our DFT code, r²SCAN single point, 5 runs (spin-polarised): from 4 s (4 atoms, 5×5×5 k-mesh) to 20 s (8 atoms, 432 k-points, light settings) on 4 vCPUs (Intel Xeon), summing to 53 s.", "Our DFT code, r²SCAN single point, 4 runs (spin-polarised): from 13 s (16 atoms, 216 k-points, light settings) to 66 s (16 atoms, 864 k-points) on 16 vCPUs, summing to 2.3 min.", "Our DFT code, r²SCAN relaxation (4 atoms, 8×8×8 k-mesh, spin-polarised, 4 steps): 10 s on 4 vCPUs (Intel Xeon).", "Our DFT code, r²SCAN relaxation, 2 runs (4 atoms, spin-polarised): 7 s (15×15×15 k-mesh, 4 steps) and 10 s (3,456 k-points, 5 steps) on 16 vCPUs.", "Our DFT code, r²SCAN single point with band energies (4 atoms, 3,456 k-points, bands at 132 k-points, spin-polarised): 24 s on 4 vCPUs (Intel Xeon).", "Our DFT code, r²SCAN single point with density of states (4 atoms, 13×13×13 k-mesh, spin-polarised): 16 s on 4 vCPUs (Intel Xeon).", "Our DFT code, r²SCAN+SOC single point with density of states (4 atoms, 13×13×13 k-mesh): 54 s on 16 vCPUs (Intel Xeon).", "Together these used 63 vCPU-minutes."]}}